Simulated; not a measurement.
{"formula": "ThPu2N4", "space_group": "Cmcm", "property": "Bader charges", "method": {"name": "r²SCAN, with Bader's analysis of the density", "program": "our DFT code", "known_error": "In our tests on over 100 crystals, our DFT code's and VASP's mean charges of an element differed by 0.01 e in the median, and by about 0.3 e at most, in perchlorates, where our DFT code's match a calculation with all the electrons."}, "notes": ["A Bader charge is not an oxidation state: in a salt it's usually smaller, and in an alloy it also counts how the atoms share the space.", "Our own script averages the atoms' charges, and gives any maximum of the density on a bond between two like atoms of a non-metal or metalloid to those atoms.", "Electrons between the atoms, as in an electride, count as an atom's unless the density has a maximum there.", "The values leave out spin–orbit coupling.", "The remaining notes are on the crystal's structure and ground state.", "A partly filled 5f shell has several states in r²SCAN, and a calculation can end in one that is up to 0.1 eV per atom above the lowest, with another gap and another ranking of the magnetic orders. In our tests, r²SCAN's volumes for metals with moments on plutonium ran from 6% too small to 10% too large.", "The ground state's moments on plutonium are the spins alone, without the orbital moments that spin–orbit coupling brings. The real moments on plutonium, and their order, may be quite different, and in many such metals they vanish.", "DFT can miss strong correlation in the 5f bands of plutonium, so the real states at the Fermi level may be quite different.", "r²SCAN can give a metal moments that are too large, or that the real one lacks, and can choose the wrong order."], "caution": "The crystal's structure or ground state is in some doubt; see the notes after the results.", "structure": {"cell": {"a": 3.441, "b": 11.52, "c": 10.792}, "sites": [["Th", "4c", 0, 0.1119, 0.25], ["Pu", "8f", 0, 0.3685, 0.0699], ["N", "4a", 0, 0, 0], ["N", "4c", 0, 0.4676, 0.25], ["N", "8f", 0, 0.2782, 0.6113]], "relaxed_in": "r²SCAN", "starting_structure": "a calculated one from the Alexandria database"}, "values": {"mean_charges_e": {"Th": 2.4, "Pu": 2.01, "N": -1.6}, "mean_basin_volumes_Å3": {"Th": 18.5, "Pu": 16.7, "N": 13.7}}, "ground_state": {"method": "r²SCAN", "program": "our DFT code", "energy_above_hull_meV_per_atom": 3, "magnetic_order": "ferromagnetic"}, "notes_on_the_results": {"notes": ["The remaining notes are on the crystal's structure and ground state.", "The ground state's bands, in r²SCAN, touch or overlap only slightly, and that functional can close a real gap.", "Spin–orbit coupling takes the ground state's density of states at the Fermi level from 0.13 to 0.19 per eV per atom."]}, "run_times": {"this_property": ["Our DFT code, r²SCAN single point with Bader charges (14 atoms, 576 k-points, spin-polarised): 3.3 min on 16 vCPUs (Intel Xeon)."]}}